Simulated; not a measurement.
{"material": "amorphous Hf₇₆Al₂₄ oxide", "nominal_atomic_percent": {"Al": 8.33, "Hf": 26.39, "O": 65.28}, "how_its_cells_were_made": "The learned potential PET-MAD-S 1.6 cooled 6 melts of about 98 atoms (starting temperature 4100 to 4400 K) at 90 to 97 K/ps, with its pressure corrected to DFT's, to 45% of their starting temperature, and then to 300 K in a few ps. VASP, in r²SCAN+rVV10 without spin, then relaxed each glass's atoms and volume at 0 K. Springs kept the hot anions from pairing. So fast a quench leaves more disorder than a real glass has, and the composition may really crystallise or unmix.", "cell": "Number 2 of 6. One cell's values scatter about the glass's.", "atoms_in_the_cell": {"Al": 8, "Hf": 26, "O": 64}, "structure": {"method": "A learned potential's quench, last relaxed in r²SCAN+rVV10 by our DFT code.", "cubic_cell_side_angstrom": 10.489, "positions_angstrom": {"Al": [[7.2, 6.18, 8.35], [2.2, 7.18, 10.28], [5.33, 8.43, 7.13], [1.63, 5.68, 8.15], [3.5, 1.19, 0.6], [6.04, 0.26, 2.06], [7.72, 5.32, 0.63], [3.52, 4.08, 3.75]], "Hf": [[9.69, 8.58, 9.86], [6.7, 2.62, 0.39], [9.21, 5.21, 5.76], [1.66, 8.66, 7.69], [5.01, 8.32, 10.07], [4.21, 2.93, 7.82], [4.95, 5.92, 1.93], [10.37, 6.58, 2.31], [8.97, 0.18, 2.62], [5.94, 5.3, 5.32], [0.15, 8.91, 4.72], [7.65, 7.91, 1.89], [2.45, 9.0, 2.32], [3.02, 0.43, 5.72], [1.35, 1.24, 8.68], [9.02, 3.81, 3.01], [5.68, 8.83, 4.36], [8.56, 8.34, 6.92], [9.23, 3.34, 8.69], [1.37, 1.45, 3.29], [6.91, 0.61, 8.3], [9.36, 1.56, 5.75], [1.79, 3.84, 0.62], [1.55, 3.65, 6.03], [2.95, 7.0, 4.99], [6.17, 1.92, 4.94]], "O": [[9.72, 7.25, 5.66], [2.33, 5.04, 4.86], [0.23, 4.84, 7.31], [4.73, 1.6, 6.39], [10.03, 1.95, 2.59], [0.86, 0.79, 5.22], [8.5, 3.52, 6.89], [10.08, 5.36, 3.94], [2.2, 2.0, 1.52], [2.61, 2.65, 4.4], [10.28, 3.25, 5.03], [6.43, 6.81, 0.52], [8.4, 3.63, 1.02], [8.09, 1.89, 9.43], [0.54, 2.99, 9.7], [10.34, 9.3, 6.85], [3.31, 9.95, 0.76], [0.38, 4.61, 1.68], [7.67, 4.59, 4.54], [7.76, 4.84, 9.35], [2.05, 8.91, 5.58], [4.47, 9.51, 5.95], [6.0, 9.32, 0.98], [2.6, 10.39, 7.68], [1.14, 7.84, 1.04], [8.86, 9.51, 0.93], [3.35, 4.47, 1.98], [2.76, 4.38, 7.6], [2.38, 2.09, 6.98], [6.83, 8.83, 6.12], [7.49, 6.17, 6.58], [4.93, 7.12, 5.83], [9.15, 6.97, 0.55], [1.41, 7.47, 3.59], [5.44, 0.48, 3.81], [6.01, 4.43, 1.06], [7.41, 1.11, 6.48], [7.19, 9.57, 3.09], [4.39, 5.7, 3.89], [8.35, 9.73, 8.57], [0.78, 7.24, 8.98], [10.22, 1.78, 7.6], [3.91, 8.26, 3.51], [2.19, 5.43, 9.9], [9.33, 8.11, 3.13], [9.1, 10.26, 4.69], [2.85, 0.1, 3.59], [0.58, 10.02, 2.78], [5.68, 2.19, 9.07], [6.26, 7.16, 3.23], [5.76, 7.2, 8.44], [5.46, 9.68, 8.53], [3.19, 8.12, 9.12], [0.69, 9.95, 9.37], [5.08, 1.54, 1.21], [3.73, 7.19, 0.93], [7.47, 1.23, 1.65], [8.27, 5.75, 2.29], [2.23, 6.83, 6.9], [5.19, 3.49, 4.26], [8.6, 7.27, 8.57], [8.03, 2.11, 4.12], [5.44, 4.24, 6.89], [3.06, 2.1, 9.6]]}}, "density": {"method": "The volume that VASP's r²SCAN+rVV10 gave after the learned potential's quench.", "known_error": "It was 4% from the measured density (root mean square) in 45 oxide glasses and dense films.", "g_per_cm3": 8.46}, "thermal_conductivity": {"method": "Calculated by the harmonic theory of Allen and Feldman, in r²SCAN+rVV10 without spin, by our plane-wave PAW DFT code. That relaxed the cell's atoms again at its volume, to 0.003 eV/Å, and found its force constants by perturbation theory, at 500 eV and Γ. They were interpolated to 4×4×4 wavevectors, with the long-ranged forces of the Born charges. A mode's diffusivity sums its couplings to the others by the heat flux, and we gave that sum's delta function a Gaussian's standard deviation of 1.3 meV, which is four spacings of the lower half of the modes. The modes have Bose–Einstein statistics, and the structure is frozen at every temperature. Anharmonicity, the long free paths of sound waves, any electrons' heat and a film's interfaces are left out.", "known_error": "It usually reads low, and it failed its check on films. For about 55 bulk oxide glasses at room temperature, it gave a median 0.8 of the measured value, and 0.65 to 1.1 for eight in ten. About a quarter of those were measured as diffusivities, which we multiplied by our own heat capacities. For 19 oxide and nitride films the median was 0.8 too, but that range was 0.5 to 1.6, and it predicted the changes between one laboratory's films no better than assuming none. In–Zn and In–Ga–Zn oxides read 0.45 to 0.75, and no oxide of Hf or Zr could be checked. Other temperatures are nearly unchecked, and the cold values can be much lower still, as Si₃N₄'s was at 100 K.", "at_300_k_w_per_m_k": 0.871, "along_x_y_and_z_at_300_k_w_per_m_k": [0.867, 0.881, 0.865], "by_temperature_w_per_m_k": {"100 K": 0.393, "150 K": 0.56, "200 K": 0.695, "250 K": 0.796, "300 K": 0.871, "400 K": 0.967, "500 K": 1.02, "600 K": 1.05}}, "dielectric_response": {"method": "Perturbation theory in r²SCAN+rVV10 by our DFT code, on a shifted 2×2×2 mesh, with the ions' part from the harmonic modes at Γ. One soft mode can dominate that part in a cell.", "known_error": "These weren't themselves checked against measurements. In 356 oxide cells both constants were a median 2% above those of a method in VASP, whose static constant erred by about 25% against measured oxides. That one was 1.6 to 1.8 times too high for five of nine films with much La or Zr, and only 0.4 to 0.6 of the four highest measured constants, those of Nb₂O₅, SrTa₂O₆, LaLuO₃ and a bismuth borate.", "electronic_dielectric_constant": 4.12, "static_dielectric_constant": 16.2, "mean_born_charges_e": {"Al": 3.0, "Hf": 4.88, "O": -2.36}}, "run_times": ["r²SCAN+rVV10 relaxation, perturbation theory with a field and Allen–Feldman sums in our DFT code (98 atoms): 830 s on 16 vCPUs (AMD EPYC)."]}